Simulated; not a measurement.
{"formula": "Ca3Au8Si3", "space_group": "C2/m", "property": "electric field gradients and quadrupole couplings", "method": {"name": "r²SCAN", "program": "dft", "known_error": "These runs use's own PAW data, which differ from the ground state's."}, "notes": ["The gradients are for atoms at rest. Vzz is the tensor's principal value of largest size. A coupling is the size of eQVzz/h, for the isotope's tabulated quadrupole moment Q (Stone, IAEA, INDC(NDS)-0833, 2021). A site's number counts its element's sites in the structure's order.", "Spin–orbit coupling is left out, which can move the gradients at and beside Au. In our tests it moved some heavy elements' by next to nothing, and Bi's in Bi₂Se₃ by over half."], "caution": "Some of these results are doubtful; see the notes after them.", "structure": {"cell": {"a": 16.063, "b": 4.515, "c": 8.829, "beta": 121.73}, "sites": [["Ca", "2a", 0, 0, 0], ["Ca", "4i", 0.2881, 0, 0.2669], ["Au", "4i", 0.1229, 0, 0.827], ["Au", "4i", 0.1477, 0, 0.4326], ["Au", "4i", 0.3519, 0, 0.9663], ["Au", "4i", 0.486, 0, 0.6547], ["Si", "2c", 0, 0, 0.5], ["Si", "4i", 0.3348, 0, 0.6793]], "relaxed_in": "r²SCAN", "starting_structure": "a calculated one from the Alexandria database"}, "values": {"sites": {"Ca1": {"Vzz_1e21_V_per_m2": -1.82, "asymmetry": 0.2, "isotope": "43Ca", "quadrupole_coupling_size_MHz": 1.79, "highest_NQR_line_MHz": 0.383}, "Ca2": {"Vzz_1e21_V_per_m2": 0.37, "asymmetry": 0.97, "isotope": "43Ca", "quadrupole_coupling_size_MHz": 0.364, "highest_NQR_line_MHz": 0.07}, "Au1": {"Vzz_1e21_V_per_m2": 23.0, "asymmetry": 0.08, "Vzz_axis": "at 89° to its shortest bond (to Si)", "isotope": "197Au", "quadrupole_coupling_size_MHz": 304, "highest_NQR_line_MHz": 152}, "Au2": {"Vzz_1e21_V_per_m2": -12.7, "asymmetry": 0.54, "Vzz_axis": "along b", "isotope": "197Au", "quadrupole_coupling_size_MHz": 167, "highest_NQR_line_MHz": 87.7}, "Au3": {"Vzz_1e21_V_per_m2": 21.6, "asymmetry": 0.91, "Vzz_axis": "at 81° to its shortest bond (to Si)", "isotope": "197Au", "quadrupole_coupling_size_MHz": 285, "highest_NQR_line_MHz": 161}, "Au4": {"Vzz_1e21_V_per_m2": 9.45, "asymmetry": 0.83, "Vzz_axis": "at 63° to its shortest bond (to Si)", "isotope": "197Au", "quadrupole_coupling_size_MHz": 125, "highest_NQR_line_MHz": 69.3}, "Si1": {"Vzz_1e21_V_per_m2": -2.43, "asymmetry": 0.03}, "Si2": {"Vzz_1e21_V_per_m2": 2.25, "asymmetry": 0.8}}}, "ground_state": {"method": "r²SCAN", "program": "dft", "energy_above_hull_meV_per_atom": 44, "magnetic_order": "none"}, "notes_on_the_results": {"notes": ["By Löwdin's projections in the DFT code, Au1's d orbitals hold 9.68 electrons, and dxy + dx²−y² − (dxz + dyz)/2 − dz² is −0.05, with z along the axis of Vzz; Au2's d orbitals hold 9.59 electrons, and dxy + dx²−y² − (dxz + dyz)/2 − dz² is +0.04, with z along the axis of Vzz; Au3's d orbitals hold 9.66 electrons, and dxy + dx²−y² − (dxz + dyz)/2 − dz² is −0.06, with z along the axis of Vzz. These counts move charge from anions to cations, so they compare only between sites with like neighbours, and to about 0.03 electron. A positive imbalance makes Vzz more positive, but uneven p orbitals, which aren't counted, often outweigh it.", "The gradient at Au1, Au2, Au3 and Au4 is less sure than the known error says. Those of linear gold(I) were 11 to 38% too small, and those of square-planar gold(III) up to 1.9 mm/s off, most of all where the measured one is near zero.", "At Ca1, Ca2, Si1 and Si2, a coarser mesh of k-points may change the gradient by up to a quarter, or by 0.04 × 10²¹ V/m² where it is small.", "Where the asymmetry is near 1, Vzz's sign and axis say little."]}, "run_times": {"this_property": ["r²SCAN single point with electric field gradients (14 atoms, 784 k-points): 1.7 min on 16 vCPUs (Intel Xeon).", "r²SCAN single point with electric field gradients on a coarser k-mesh as a check (14 atoms, 324 k-points): 44 s on 4 vCPUs (Intel Xeon).", "r²SCAN single point (14 atoms, 324 k-points): 25 s on 16 vCPUs (AMD EPYC).", "Together these used 37 vCPU-minutes."]}}